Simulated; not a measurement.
{"formula": "LiPaCSe", "space_group": "R-3m", "property": "electric field gradients and quadrupole couplings", "method": {"name": "r²SCAN", "program": "dft", "known_error": "In our tests on 74 crystals, 83 quadrupole couplings of various elements lay typically 10% from the measured ones, and within 25% four times in five, though small ones can be far off."}, "notes": ["The gradients are for atoms at rest. Vzz is the tensor's principal value of largest size. A coupling is the size of eQVzz/h, for the isotope's tabulated quadrupole moment Q (Stone, IAEA, INDC(NDS)-0833, 2021).", "Spin–orbit coupling is left out, which can move the gradients at and beside Pa. In our tests it moved some heavy elements' by next to nothing, and Bi's in Bi₂Se₃ by over half.", "The remaining notes are on the crystal's structure and ground state.", "Few compounds of Pa have been made, so a missing competing phase is likelier than usual."], "values": {"sites": {"Li": {"Vzz_1e21_V_per_m2": 0.035, "asymmetry": 0.0, "Vzz_axis": "along c (towards a neighbouring Se)", "isotope": "7Li", "quadrupole_coupling_size_MHz": 0.034, "highest_NQR_line_MHz": 0.017}, "Pa": {"Vzz_1e21_V_per_m2": null}, "C": {"Vzz_1e21_V_per_m2": -0.23, "asymmetry": 0.0}, "Se": {"Vzz_1e21_V_per_m2": 4.28, "asymmetry": 0.0}}}, "structure": {"cell": {"a": 3.994, "c": 31.374}, "sites": [["Li", "6c", 0, 0, 0.195], ["Pa", "6c", 0, 0, 0.3785], ["C", "6c", 0, 0, 0.3048], ["Se", "6c", 0, 0, 0.111]], "relaxed_in": "r²SCAN", "starting_structure": "a calculated one from the Alexandria database"}, "ground_state": {"method": "r²SCAN", "program": "dft", "energy_above_hull_meV_per_atom": 7, "magnetic_order": "none"}, "notes_on_the_results": {"notes": ["In 10²¹ V/m², Vzz comes out as +10.1 (asymmetry 0.00) at Pa. That isn't given as a value, since the f shell may be partly filled, and this calculation can't be relied on for which of its orbitals are filled.", "The remaining notes are on the crystal's structure and ground state.", "At its size, the gap in r²SCAN is typically 20 to 40% too narrow, by our tests, and can be under half the real one."]}, "run_times": {"this_property": ["r²SCAN single point with electric field gradients (8 atoms, 338 k-points): 15 s on 4 vCPUs (AMD EPYC)."]}}